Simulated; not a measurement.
{"material": "amorphous SiO₂/largely crystalline HfO₂ with an oxide layer of 75% Y and 25% Mg", "family": "dipole layers between amorphous silica and largely crystalline hafnia", "design": {"dopant": "Mg", "codopant": "Y", "share": 75}, "added_cations_1e14_per_cm2": {"Mg": 1.81, "Y": 5.44}, "method": "Learned potentials made this structure. NEP89 quenched the two films, and PET-MAD relaxed them, and then, with every mass set to 25 u, melted the middle of the stack at 5000 K, held it at 3200 K for 4.5 ps, cooled it to 1400 K in 9 ps and then to 100 K, and relaxed it. r²SCAN at 500 eV (PAW, Γ point, dipole correction) then relaxed it for up to 12 steps, towards 0.12 eV/Å. Atoms tagged 0 stayed where the potentials put them, and those tagged 2 moved as one body. The undoped stacks' and crystalline oxides' values were calculated beforehand in the DFT code, with the same PAW files. A threshold shift is the vacuum step of a blank, which is the same stack with a layer of HfO₂, less this stack's.", "check_against_measurements": "This method missed its check: for six elements, differences between mean shifts were 0.32 V off, where 0.25 was allowed and predicting no change gives 0.44. That supports a large change's direction, and not its size. The other quantities are unchecked. Measured with Y alone, in other stacks: −0.14 V for 0.1 nm of its oxide, and −0.22 V for 0.7 nm (Zheng et al., IEEE Transactions on Electron Devices, 2022).", "limits": "There is no silicon channel, gate metal or fixed charge, and the layer was put at the interface by hand. The potentials have no explicit long-range electrostatics. PET-MAD's energies favour large dipoles more than r²SCAN's do, so it probably exaggerates differences between layers. The slab's free faces can set its gap. The melt's height is fixed by an assumed volume for each oxide, which the added thickness mostly repeats.", "note": "This is one small glass. Its step scatters from glass to glass by 0.6 to 1.2 V, depending on the layer, so only the mean of many is a prediction. A state's shares are as the DFT code divides it among the atoms, and another division would give other shares.", "zero_of_the_shifts": "The blank only adds HfO₂ to HfO₂, which should shift nothing, yet its vacuum step lies 0.26 ± 0.05 V from that of the stack with no layer, for an unknown cause. So the zero of these shifts is unsure by about that much, and those from the blank were mostly more negative than the measured ones.", "threshold_shift_of_all_cells_V": {"mean": -0.417, "standard_error": 0.074, "cells": 127, "mean_from_the_stack_with_no_layer": -0.151}, "r2SCAN": {"vacuum_step_hafnia_less_silica_eV": -0.192, "slab_gap_eV": 3.914, "highest_filled_state_shares": {"O": 0.96, "Si": 0.0, "Hf": 0.04, "Y": 0.0, "Mg": 0.0}, "lowest_empty_state_shares": {"O": 0.61, "Si": 0.28, "Hf": 0.03, "Y": 0.04, "Mg": 0.03}, "threshold_shift_V": -0.692, "largest_force_left_eV_per_angstrom": 0.094, "dopants": {"Mg": {"effective_coordination_number": 3.83, "oxygen_bond_angstrom": 1.958, "share_of_its_oxygens_on_Si": 0.25, "share_of_its_oxygens_on_Hf": 0.75}, "Y": {"effective_coordination_number": 5.14, "oxygen_bond_angstrom": 2.26, "share_of_its_oxygens_on_Si": 0.33, "share_of_its_oxygens_on_Hf": 0.74}}, "Si_O_Si_bridges": 44, "oxygens_on_one_Si": 9, "O_O_bonds": 0}, "structure_from_the_learned_potentials": {"cell_angstrom": [10.5, 10.5, 29.0], "elements": "O Si O O O O Si O O O Si O O Si O O Si Si Si O O Si O O O Si Si O Si O O O Si O O Si Si O O Si O Si O Si O O O O Si Si O O Si O O Si O O Si O O O O O O O Si O O O Si O O O Hf O O O O O Hf O O Hf O O Hf O O O Hf O O O Hf O O O Hf O Hf O O O O O O O O O O O Hf O O Hf Hf Hf O O Hf O O Hf Hf Hf Hf Hf Hf Hf O O O Hf Hf Hf O O O O O O Hf O Y O Y O Y O Mg Y O O Y Y O O O Mg O O O", "tags": "0100100010110011011101001011001101001001100010000001001000010111011011111122122211121122122121122121112221121222221121222221212221111111211112121111111111111111111", "positions_angstrom": [[7.891, 5.193, 6.478], [9.224, 1.833, 10.625], [6.822, 0.282, 8.208], [1.609, 0.13, 8.158], [1.911, 1.561, 10.426], [0.536, 1.276, 6.037], [8.693, 3.921, 7.142], [8.406, 7.182, 8.179], [3.964, 9.435, 12.201], [0.491, 7.145, 8.072], [8.799, 4.873, 10.196], [7.754, 1.793, 10.025], [2.058, 3.404, 5.528], [9.74, 7.282, 9.118], [9.926, 6.04, 10.172], [6.781, 8.434, 9.969], [4.563, 2.6, 8.417], [3.925, 7.935, 11.642], [2.514, 5.41, 12.206], [7.503, 5.724, 10.719], [5.439, 8.671, 7.911], [9.609, 9.316, 11.578], [3.94, 5.146, 5.389], [1.858, 6.798, 5.799], [2.917, 5.531, 10.475], [4.308, 0.776, 6.088], [6.352, 6.909, 10.468], [0.506, 9.207, 12.404], [6.03, 9.64, 9.062], [7.02, 7.79, 6.005], [8.268, 9.282, 15.452], [4.032, 1.473, 12.024], [7.302, 1.797, 8.474], [9.71, 8.656, 10.057], [4.41, 7.724, 5.644], [0.564, 7.515, 6.475], [2.534, 8.675, 15.879], [9.622, 7.086, 5.847], [4.414, 2.258, 5.339], [3.116, 2.437, 11.106], [9.448, 0.552, 11.631], [1.221, 1.483, 8.961], [6.127, 2.892, 8.514], [3.434, 6.524, 6.125], [3.231, 5.046, 13.762], [3.928, 3.719, 7.462], [5.436, 10.142, 5.731], [4.317, 1.161, 7.68], [8.194, 6.815, 6.599], [3.628, 3.622, 5.873], [8.135, 2.38, 7.19], [0.899, 5.529, 12.706], [0.884, 2.815, 6.457], [3.536, 6.479, 7.735], [10.151, 1.588, 9.338], [1.424, 10.497, 6.536], [8.848, 4.271, 8.703], [2.868, 0.084, 5.8], [5.616, 8.594, 6.294], [9.278, 3.507, 11.149], [0.703, 9.109, 6.218], [5.47, 7.275, 11.831], [2.578, 3.638, 12.023], [5.081, 10.487, 10.06], [10.112, 3.799, 6.369], [3.994, 2.897, 9.863], [3.749, 6.43, 9.36], [1.507, 2.741, 7.974], [5.355, 6.109, 9.472], [9.554, 6.948, 15.798], [4.938, 0.155, 11.687], [3.61, 7.931, 10.036], [6.668, 6.143, 19.913], [4.63, 1.431, 17.574], [10.226, 0.556, 22.131], [8.479, 9.939, 21.844], [2.815, 9.816, 17.075], [6.727, 9.617, 23.656], [8.478, 7.216, 21.652], [8.474, 1.966, 21.645], [7.731, 5.904, 15.465], [2.395, 8.572, 19.344], [8.485, 0.952, 17.608], [4.976, 8.47, 23.233], [10.152, 5.884, 20.073], [1.675, 5.096, 18.349], [1.475, 8.472, 23.237], [1.475, 4.693, 21.847], [2.552, 7.11, 16.217], [4.976, 9.94, 21.842], [8.475, 3.217, 23.231], [6.885, 3.1, 19.154], [8.477, 4.691, 21.845], [4.415, 3.728, 18.947], [8.5, 6.943, 19.448], [3.227, 1.924, 23.601], [3.231, 7.176, 23.609], [9.709, 1.186, 15.225], [6.726, 5.805, 22.136], [4.966, 6.397, 17.774], [4.175, 0.473, 15.896], [9.627, 3.153, 18.27], [4.974, 4.692, 21.846], [6.723, 7.177, 23.604], [6.725, 1.925, 23.599], [8.773, 5.171, 14.0], [2.726, 1.449, 14.791], [4.972, 7.217, 21.649], [3.376, 0.698, 19.956], [4.974, 1.966, 21.645], [10.222, 1.923, 23.604], [1.475, 9.941, 21.844], [3.226, 0.556, 22.13], [1.473, 7.219, 21.655], [0.65, 2.634, 13.453], [8.467, 1.786, 19.425], [8.477, 8.469, 23.235], [2.768, 3.532, 17.845], [3.225, 9.618, 23.657], [1.472, 1.968, 21.647], [4.974, 3.217, 23.231], [10.228, 9.616, 23.66], [10.223, 7.174, 23.613], [1.464, 6.797, 19.55], [10.225, 5.807, 22.139], [10.387, 1.738, 17.012], [1.474, 3.219, 23.233], [6.728, 0.554, 22.129], [3.225, 5.807, 22.138], [9.444, 8.784, 16.99], [10.297, 0.654, 19.935], [3.285, 6.134, 20.078], [6.737, 0.676, 19.98], [2.208, 3.382, 14.483], [6.193, 4.835, 18.258], [5.125, 1.817, 19.46], [6.725, 4.365, 23.659], [3.488, 3.964, 16.098], [8.13, 5.709, 17.778], [8.098, 8.566, 18.453], [6.288, 7.005, 14.78], [10.225, 4.364, 23.661], [1.659, 10.481, 19.043], [3.224, 4.365, 23.661], [0.012, 7.384, 13.737], [6.346, 4.644, 16.24], [0.734, 0.487, 13.832], [8.621, 8.497, 12.58], [10.293, 5.127, 17.342], [6.014, 0.362, 15.221], [7.82, 0.674, 15.81], [6.661, 9.051, 13.92], [0.283, 10.213, 17.476], [2.861, 7.076, 12.476], [4.606, 7.649, 19.486], [4.353, 6.016, 15.573], [10.446, 7.382, 18.208], [3.91, 9.071, 15.039], [1.122, 8.988, 15.053], [10.022, 4.12, 12.973], [6.331, 0.051, 12.406], [1.747, 1.809, 18.003], [0.856, 3.545, 16.095]]}, "structure_after_r2SCAN": {"cell_angstrom": [10.5, 10.5, 29.0], "elements": "O Si O O O O Si O O O Si O O Si O O Si Si Si O O Si O O O Si Si O Si O O O Si O O Si Si O O Si O Si O Si O O O O Si Si O O Si O O Si O O Si O O O O O O O Si O O O Si O O O Hf O O O O O Hf O O Hf O O Hf O O O Hf O O O Hf O O O Hf O Hf O O O O O O O O O O O Hf O O Hf Hf Hf O O Hf O O Hf Hf Hf Hf Hf Hf Hf O O O Hf Hf Hf O O O O O O Hf O Y O Y O Y O Mg Y O O Y Y O O O Mg O O O", "tags": "0100100010110011011101001011001101001001100010000001001000010111011011111122122211121122122121122121112221121222221121222221212221111111211112121111111111111111111", "positions_angstrom": [[7.891, 5.193, 6.478], [9.235, 1.814, 10.59], [6.822, 0.282, 8.208], [1.609, 0.13, 8.158], [1.92, 1.532, 10.418], [0.536, 1.276, 6.037], [8.693, 3.921, 7.142], [8.406, 7.182, 8.179], [3.73, 9.474, 12.108], [0.491, 7.145, 8.072], [8.83, 4.857, 10.214], [7.755, 1.814, 10.02], [2.058, 3.404, 5.528], [9.74, 7.282, 9.118], [9.939, 6.044, 10.175], [6.809, 8.45, 9.955], [4.563, 2.6, 8.417], [3.886, 7.951, 11.6], [2.724, 5.353, 12.141], [7.524, 5.723, 10.738], [5.439, 8.671, 7.911], [9.684, 9.314, 11.484], [3.94, 5.146, 5.389], [1.858, 6.798, 5.799], [3.059, 5.52, 10.443], [4.308, 0.776, 6.088], [6.39, 6.929, 10.464], [0.632, 9.156, 12.212], [6.03, 9.64, 9.062], [7.02, 7.79, 6.005], [8.957, 8.913, 15.174], [4.071, 1.436, 11.998], [7.302, 1.797, 8.474], [9.77, 8.696, 9.941], [4.41, 7.724, 5.644], [0.564, 7.515, 6.475], [3.32, 8.433, 15.625], [9.622, 7.086, 5.847], [4.414, 2.258, 5.339], [3.153, 2.37, 11.068], [9.462, 0.514, 11.535], [1.221, 1.483, 8.961], [6.127, 2.892, 8.514], [3.434, 6.524, 6.125], [3.626, 5.057, 13.573], [3.928, 3.719, 7.462], [5.436, 10.142, 5.731], [4.317, 1.161, 7.68], [8.194, 6.815, 6.599], [3.628, 3.622, 5.873], [8.135, 2.38, 7.19], [1.123, 5.322, 12.646], [0.884, 2.815, 6.457], [3.536, 6.479, 7.735], [10.148, 1.593, 9.286], [1.424, 10.497, 6.536], [8.848, 4.271, 8.703], [2.868, 0.084, 5.8], [5.616, 8.594, 6.294], [9.358, 3.47, 11.124], [0.703, 9.109, 6.218], [5.431, 7.313, 11.788], [2.849, 3.642, 11.953], [5.085, 10.46, 10.077], [10.112, 3.799, 6.369], [4.003, 2.866, 9.844], [3.822, 6.445, 9.328], [1.507, 2.741, 7.974], [5.429, 6.158, 9.415], [10.231, 6.602, 15.446], [4.912, 0.064, 11.706], [3.61, 7.937, 9.991], [7.457, 5.825, 19.63], [5.17, 1.38, 17.27], [11.011, 0.242, 21.774], [9.264, 9.626, 21.487], [3.628, 9.585, 16.794], [7.512, 9.304, 23.298], [9.262, 6.902, 21.295], [9.259, 1.653, 21.287], [8.337, 5.543, 15.333], [3.101, 8.265, 18.999], [9.273, 0.563, 17.305], [5.76, 8.157, 22.876], [10.941, 5.542, 19.716], [2.434, 4.73, 17.981], [2.26, 8.158, 22.879], [2.26, 4.38, 21.489], [3.291, 6.909, 16.084], [5.76, 9.627, 21.484], [9.26, 2.904, 22.873], [7.617, 2.794, 18.826], [9.261, 4.378, 21.487], [5.128, 3.491, 18.714], [9.277, 6.608, 19.121], [4.012, 1.611, 23.243], [4.015, 6.863, 23.252], [10.517, 0.763, 14.934], [7.511, 5.491, 21.778], [5.75, 6.247, 17.514], [4.886, 0.289, 15.653], [10.345, 2.811, 17.938], [5.758, 4.379, 21.488], [7.507, 6.863, 23.246], [7.51, 1.612, 23.241], [9.19, 4.305, 14.195], [3.423, 1.237, 14.596], [5.757, 6.904, 21.292], [4.179, 0.356, 19.613], [5.758, 1.653, 21.287], [11.007, 1.61, 23.246], [2.26, 9.628, 21.486], [4.01, 0.242, 21.772], [2.257, 6.906, 21.297], [1.279, 2.3, 13.189], [9.214, 1.478, 19.088], [9.262, 8.156, 22.878], [3.565, 3.154, 17.521], [4.009, 9.304, 23.299], [2.257, 1.655, 21.289], [5.759, 2.904, 22.873], [11.012, 9.303, 23.302], [11.008, 6.861, 23.255], [2.24, 6.446, 19.157], [11.01, 5.494, 21.781], [11.139, 1.379, 16.71], [2.259, 2.906, 22.875], [7.512, 0.241, 21.771], [4.009, 5.494, 21.78], [10.158, 8.476, 16.713], [11.041, 0.341, 19.603], [4.06, 5.864, 19.718], [7.472, 0.369, 19.615], [2.835, 3.166, 14.217], [6.85, 4.577, 18.06], [5.888, 1.56, 19.163], [7.51, 4.052, 23.301], [4.165, 3.699, 15.751], [8.834, 5.352, 17.477], [8.822, 8.228, 18.151], [6.917, 6.631, 14.498], [11.01, 4.051, 23.303], [2.395, 10.187, 18.772], [4.008, 4.052, 23.303], [0.653, 7.326, 13.554], [6.862, 4.366, 16.072], [1.574, 0.21, 13.514], [8.673, 8.444, 12.354], [11.002, 4.773, 17.007], [6.765, 0.098, 15.182], [8.636, 0.329, 15.486], [7.04, 8.758, 13.862], [1.071, 9.845, 17.197], [2.806, 7.08, 12.413], [5.307, 7.482, 19.187], [5.033, 5.754, 15.381], [11.148, 7.03, 17.849], [4.696, 8.789, 14.754], [1.937, 8.748, 14.752], [10.471, 3.729, 12.941], [6.226, -0.169, 12.503], [2.447, 1.502, 17.728], [1.518, 3.214, 15.765]]}, "run_times": ["melt and quench of 2 cells with the learned potential PET-MAD, 64 runs (163 atoms): 2,088 to 6,359 s each on 4 vCPUs (AMD EPYC, Intel Xeon).", "r²SCAN relaxation, 127 runs (163 atoms): 118 to 863 s each on 16 vCPUs (AMD EPYC, Intel Xeon).", "HSE06 single point, 4 runs (163 atoms): 732 to 803 s each on 16 vCPUs (AMD EPYC, Intel Xeon)."]}